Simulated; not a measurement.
{"formula": "TiCr", "space_group": "P6_3/mmc", "property": "magnetic ground state among collinear orders", "method": {"name": "r²SCAN", "program": "dft", "known_error": "On metals of V to Ni other than oxides and halides in our tests, it told rightly whether a magnet has a net moment or is an antiferromagnet in 82 of 96, made strong magnets' net moments 14% too large on average, and gave moments to 13 of 22 that have no magnetic order. Its competing phases and elements may have used any of our builds. Put on one zero, their energies agreed within 0.13 meV per atom in nine of ten, but about one magnetic run in fifty ended in another state."}, "notes": ["The moments are spins alone, and a site's is that within a sphere whose radius is about 0.4 of its atom's shortest bond.", "r²SCAN puts the magnetic metals Cr, Fe and Co too low in energy beside many of their compounds, so one that has been made can seem unstable, most of all where that element is among its competing phases.", "Plain r²SCAN's moments in the antiferromagnetic metals that we tested were about right where the measured ones are large, but 1 to 2 μB too high where those are about 2 μB or less. Plain r²SCAN also gives moments, small or large, to many metals that have no magnetic order."], "caution": "Some of these results are doubtful; see the notes after them.", "structure": {"cell": {"a": 5.07, "c": 8.153}, "sites": [["Ti", "2a", 0, 0, 0], ["Ti", "4f", "1/3", "2/3", 0.0624], ["Cr", "6h", 0.8249, 0.6498, 0.25]], "relaxed_in": "r²SCAN", "starting_structure": "a calculated one from the Open Quantum Materials Database"}, "values": {"magnetic_order": "antiferromagnetic", "kind_of_order_is_decided_in_this_method": true, "net_moment_μB_per_formula_unit": 0.0, "site_moments_μB": {"Cr": [2.3, -2.3, 1.95, -1.95]}, "list_of_orders": [{"order": "the ground state's order (spins opposed in 2/3 of the Cr–Cr pairs at 2.41 Å and 2/3 at 2.66 Å)", "energy_meV_per_magnetic_atom": -149}, {"order": "spins opposed in 2/3 of the Cr–Cr pairs at 2.41 Å, 2/3 at 2.66 Å and 2/3 of the Cr–Ti2 pairs at 2.90 Å (0.5 μB on only 2/3 of the Ti)", "energy_meV_per_magnetic_atom": -99}, {"order": "spins opposed in none of the Cr–Cr pairs at 2.41 Å, 2/3 at 2.66 Å and all of the Cr–Ti2 pairs at 2.90 Å (0.5 μB on only 2/3 of the Ti and 1.1 to 1.9 μB on Cr)", "energy_meV_per_magnetic_atom": -30}, {"order": "Cr opposed to Ti (spins opposed in none of the Cr–Cr pairs at 2.41 Å, all of the Cr–Ti1 pairs at 2.55 Å, none of the Cr–Cr pairs at 2.66 Å and all of the Cr–Ti2 pairs at 2.90 Å) (0.4 μB on Ti and 0.4 μB on Cr)", "energy_meV_per_magnetic_atom": 0}]}, "ground_state": {"method": "r²SCAN", "program": "dft", "energy_above_hull_meV_per_atom": 159}, "notes_on_the_results": {"notes": ["By their coarse meshes of k-points, the list's energies can be several meV off.", "Spins are opposed in 2/3 of the Cr–Cr pairs at 2.41 Å and in 2/3 at 2.66 Å.", "This is the lowest state found from 27 collinear starts. The list's distances and energies, per Cr, are from rougher runs with fewer k-points, on one structure close to the final one. With the two compared states relaxed and with the full k-points, this state lies 68 meV per Cr below the state without moments. The list leaves out further states, from −3.0 up.", "By our own fit to the orders' energies, the couplings compete. So a non-collinear order, which this search leaves out, is likely to be lower.", "In its magnetic order, a distortion strains the crystal by up to 0.7% and shifts atoms by up to 0.07 Å, which is averaged out in the structure that is given."]}}